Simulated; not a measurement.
{"fragment": "SiH3SiH2SiH2", "formula": "Si3H7", "covered_by": "C6H6*, 3 in the cell, or 1.7 a nm²", "abbreviations": {"C6H6": "benzene, C6H6"}, "face": "C54-TiSi₂(111)", "about": "Part of a network of reactions for the thermal atomic layer deposition of TiSi2 on itself. The slab was cut from the crystal at rev-vdW-DF2's lattice (a = 4.805, b = 8.267, c = 8.541 Å), and is 6.9 Å thick, with its lowest 42% of atoms held and Si outermost. In rev-vdW-DF2 it had the lowest surface energy of 26 endings of 9 low-index faces that aren't polar, each in its smallest cell, at chemical potentials midway between those of the film's equilibria with its two neighbouring solids. In rev-vdW-DF2's tests of this slab with Cl, CO and an adatom, a finer k-mesh than the energies' moved an energy of adsorption by up to 0.01 eV (1.1%), a wider cell (where the site was the same) by 0.006 eV (0.5%), and more held layers by 0.04 eV (3.5%), where the percentages are of those energies' mean size. The film is taken to be this form of the crystal, though it may grow in another, or be amorphous.", "method": "Plane-wave PAW DFT in our DFT code. rev-vdW-DF2 made the structures and vibrations, from starts that learned potentials proposed, and r²SCAN+rVV10, optB88-vdW and RPBE are single points on those structures. optB88-vdW is close kin to rev-vdW-DF2, so their agreement shows little. RPBE has no dispersion, so it binds large fragments too weakly, to the slab and to each other. A star marks what is adsorbed. Energies are electronic, with no zero-point energy unless they say so. PET-MAD ran with D3 dispersion. The slab is Ti32Si64, with its lowest 40 atoms held, in a cell of 1.82 nm² by 25 Å, with a dipole correction. Its k-mesh is 2×2 shifted for structures and 2×2 shifted for energies, which are extrapolated from a Gaussian smearing of 0.2 eV. Each energy had a search for lower electronic states. rev-vdW-DF2's also tested for a magnet, and the other methods have spin only where it found one. In a bond or a structure the slab's atoms are marked (s) and the layer's (l), and z is from the slab's highest atom under the layer alone. Atoms count as bonded within 1.22 times the sum of their covalent radii plus 0.1 Å, and hollows of different stacking aren't told apart. Wavenumbers are with the slab held still, so by the reduced mass the stretch of a bond to one of its atoms is too low, by up to about half where that atom is much the lighter. The layer is held still too, so the stretch of a heavy atom's bond to one of its light atoms can be several times too low. The layer's copies are spectators, and whatever the equation names is added to them. Every structure has that same count, which stay whole on the slab but are arranged anew, and its energy is taken against the layer alone, as its own search arranged it, which needn't be the lowest way. What is added can squeeze the spectators into the rest of a small cell, which can cost more than on a wide face at this coverage. Only a metal atom that is added, bare or in a complex, may bond to spectators, and not if one of its ligands is their like. Any other bond to one counts as another species, and so as another step. Whether such a layer would form, or last at a process's temperature, isn't tested here.", "the_layer_alone_in_rev-vdW-DF2": {"copies_by_their_bonds": {"no bond to the slab": 3}}, "known_errors": ["Against 9 binding energies of H, O and small molecules on Ru, Rh and Ir, derived from measurements, the mean absolute error was 0.33 eV (29% of the mean size) in rev-vdW-DF2, 0.49 (43%) in r²SCAN+rVV10, 0.33 (29%) in optB88-vdW and 0.29 (25%) in RPBE. In rev-vdW-DF2, all of them were too strong. RPBE's error is mostly that of NH₃ and two alkanes, which it binds too weakly or not at all. In rev-vdW-DF2, 7 differences between them of over 0.2 eV (0.61 on average) were 25% off, and 100% had the right sign. So rev-vdW-DF2 missed our pass mark (0.2 eV and 25%, with differences under 50% off and 85% right in sign). Trends between faces are barely tested. No measured case had a halogen, a precursor or a large ligand, or was on Mo or a compound.", "That check is of clean faces. Among spectators only two values were checked, water's binding among O on Ru and CO's barrier to burning among O on Rh (with 0.44 of a layer, against the measured 0.5), and the mean absolute error was 0.18 eV (20% of the mean size) in rev-vdW-DF2, 0.33 (37%) in r²SCAN+rVV10, 0.18 (21%) in optB88-vdW and 0.27 (30%) in RPBE. These are too few for a pass.", "A lower arrangement may exist. A fragment that is no step's reactant has seldom had such a start.", "Of 161 random states and tops on covered faces, a search twice as long from another seed found one lower by over 0.1 eV for 29 (18%), by 1.12 eV at most, and only a higher one for 25. It found one for 1 of the 2 that had none.", "In 14 random cases with no spin in the narrower cells, VASP's r²SCAN+rVV10 gave the saddles' heights over their two ends within 0.008 eV of this program's on average (1.0% of their mean size), and 0.04 eV at worst."], "search": "The learned potential PET-MAD relaxed 72 starts, and then 32 changes to the lowest. Some were set aside, as it broke up (11 starts); it bonded to a spectator (7 starts); a spectator rose out of contact with the slab (1 start). Another learned potential relaxed the lowest again. DFT relaxed 4 of the proposed structures.", "reaction": "3 SiH4(g) → SiH3SiH2SiH2* + 2.5 H2(g)", "its_energy_eV": {"covered": {"rev-vdW-DF2": -0.98, "r²SCAN+rVV10": -0.93, "optB88-vdW": -0.85, "RPBE": 0.43, "range": "1.41 eV, 177% of their mean size (0.13 eV without RPBE)", "signs": "differ, but only by RPBE's"}, "clean": {"rev-vdW-DF2": -0.8, "r²SCAN+rVV10": -0.8, "optB88-vdW": -0.6, "RPBE": 0.43}}, "rise_from_the_clean_face_eV": {"rev-vdW-DF2": -0.19, "r²SCAN+rVV10": -0.14, "optB88-vdW": -0.24, "RPBE": 0.0, "range": "0.24 eV, 168% of their mean size (0.10 eV without RPBE)", "signs": "too near zero to tell"}, "in_rev-vdW-DF2": {"bonded": "Si to 1 Si and 1 Ti; Si to 1 Ti; H to 1 Ti", "bonded_on_the_clean_face": "Si to 1 Si and 1 Ti; Si to 1 Ti; H to 1 Si and 1 Ti", "bonds_to_the_slab_Å": {"Si1–Si(s)": [2.72], "Si1–Ti(s)": [2.74], "Si7–Ti(s)": [2.8], "H10–Ti(s)": [1.85]}, "own_bonds_Å": {"Si1–H2": 1.51, "Si1–H3": 1.51, "Si1–Si4": 2.38, "Si4–H5": 1.51, "Si4–H6": 1.5, "Si4–Si7": 2.35, "Si7–H8": 1.51, "Si7–H9": 1.51, "Si7–H10": 1.73}, "bader_charge_e": -0.59, "bader_charges_e": {"Si1": 1.15, "Si4": 1.23, "Si7": 1.43}, "work_function_eV": {"the_layer_alone": 4.35, "with_it": 4.59}, "wavenumbers_cm-1": "71 82 97 112 130 151 208 346 356 374 420 433 494 558 579 598 678 686 738 763 867 879 893 1411 2014 2028 2041 2064 2072 2107", "to_the_nearest_spectators_Å": ["H8–H(l) 2.23", "H9–H(l) 2.35", "Si4–C(l) 3.73"], "structure_Å": "Si1 0.00 0.00 1.60; H2 -0.51 1.11 2.49; H3 1.44 -0.16 2.06; Si4 -1.07 -1.93 2.50; H5 -1.07 -1.87 4.01; H6 -2.50 -1.99 2.06; Si7 -0.10 -3.98 1.88; H8 1.27 -3.99 2.53; H9 -0.86 -5.09 2.56; H10 0.48 -4.99 0.60; Ti(s) -0.45 0.87 -0.96; Si(s) 0.31 -1.45 -0.68; Ti(s) 0.04 -4.01 -0.92; H(l) 3.12 -5.23 2.57; H(l) -1.74 -7.14 3.29; C(l) -3.38 0.74 3.70"}, "notes": ["Some of the clean face's values are from a cell of another width."], "doubts": ["Some of these results are doubtful; see the notes after them."], "notes_on_the_results": {"doubts": ["In rev-vdW-DF2 1 of 4 starts of SiH3SiH2SiH2* didn't stay as they were. The lowest of those became SiH2SiH2SiH2* + H*, 0.01 eV above the given state, which may be short-lived."]}, "run_times": ["a search for a fragment's layers with the learned potential PET-MAD (192 atoms): 5,663 s on 16 vCPUs (AMD EPYC).", "anneals by molecular dynamics, and relaxations with a learned potential, and not DFT (132 atoms): 143 s on one shared H100.", "relaxations with a learned potential, and not DFT, 2 runs (132 to 142 atoms): 3 s each on one shared H100.", "rev-vdW-DF2 relaxation of a slab in our DFT code, 8 runs (132 to 142 atoms): 192 to 704 s each on 16 vCPUs (AMD EPYC, Intel Xeon).", "rev-vdW-DF2 single point on a slab in our DFT code, with a search for lower electronic states, 3 runs (132 to 142 atoms): 32 to 344 s each on 16 vCPUs (AMD EPYC).", "a search for a fragment's poses with the learned potential PET-MAD (106 atoms): 703 s on 16 vCPUs (Intel Xeon).", "a search for a fragment's poses among spectators with the learned potential PET-MAD (142 atoms): 1,067 s on 16 vCPUs (Intel Xeon).", "r²SCAN+rVV10 single point on a slab in our DFT code, with a search for lower electronic states, 2 runs (132 to 142 atoms): 161 to 189 s each on 16 vCPUs (AMD EPYC, Intel Xeon).", "optB88-vdW single point on a slab in our DFT code, with a search for lower electronic states, 2 runs (132 to 142 atoms): 52 to 77 s each on 16 vCPUs (AMD EPYC, Intel Xeon).", "RPBE single point on a slab in our DFT code, with a search for lower electronic states, 2 runs (132 to 142 atoms): 50 to 71 s each on 16 vCPUs (AMD EPYC, Intel Xeon).", "rev-vdW-DF2 force constants of an adsorbate by finite differences in our DFT code, 2 runs (142 atoms): 604 to 817 s each on 16 vCPUs (AMD EPYC, Intel Xeon)."]}